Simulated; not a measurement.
{"formula": "Ca8InN4", "space_group": "I4/m", "property": "magnetic ground state among collinear orders", "method": {"name": "r²SCAN", "program": "dft", "known_error": "On metals with no moment on V to Ni or in an f shell in our tests, it told rightly whether a magnet has a net moment or is an antiferromagnet in 4 of 7, gave moments to 7 of 18 that have no magnetic order, and made weak magnets' moments several times too large. Its competing phases and elements may have used any of our builds. Put on one zero, their energies agreed within 0.13 meV per atom in nine of ten, but about one magnetic run in fifty ended in another state."}, "notes": ["The moments are spins alone, and a site's is that within a sphere whose radius is about 0.4 of its atom's shortest bond.", "r²SCAN can give a metal moments that are too large, or that the real one lacks, and can choose the wrong order."], "caution": "Some of these results are doubtful; see the notes after them.", "values": {"magnetic_order": "ferromagnetic", "kind_of_order_is_decided_in_this_method": true, "net_moment_μB_per_formula_unit": 0.96, "magnetisation_T": 0.04, "site_moments_μB": {"In": 0.11, "N": 0.03}, "spin_polarisation_at_fermi_level_percent": -28, "list_of_orders": [{"order": "parallel spins", "energy_meV_per_magnetic_atom": 0}, {"order": "no moments", "energy_meV_per_magnetic_atom": 91}]}, "structure": {"cell": {"a": 12.377, "c": 3.646}, "sites": [["Ca", "8h", 0.0416, 0.3317, 0], ["Ca", "8h", 0.3043, 0.3479, 0], ["In", "2a", 0, 0, 0], ["N", "8h", 0.155, 0.6658, 0]], "relaxed_in": "r²SCAN", "starting_structure": "a calculated one from the Alexandria database"}, "ground_state": {"method": "r²SCAN", "program": "dft", "energy_above_hull_meV_per_atom": 31}, "notes_on_the_results": {"notes": ["By their coarse meshes of k-points, the list's energies can be several meV off.", "The polarisation is averaged over about 0.1 eV, and is negative since it favours the minority spin.", "This is the lowest state found from five collinear starts. The list's distances and energies, per In, are from rougher runs with fewer k-points, on the structure relaxed from parallel spins. With the two compared states relaxed and with the full k-points, the best other state lies 9.8 meV per In higher. Most of the moment lies outside the spheres of the atoms that count as magnetic, so these energies aren't couplings between those atoms' spins."]}}